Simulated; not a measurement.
{"formula": "K3La3PaS8", "space_group": "R-3m", "property": "band gap", "method": {"name": "HSE06, without phonons or spin–orbit coupling", "program": "dft", "known_error": "We have no test on such magnets, and in our tests on four magnetic dioxides of actinides HSE06 missed the measured gap by 0.3 eV on average."}, "notes": ["Spin–orbit coupling, which is left out, splits a partly filled f shell, and may change this gap markedly.", "The remaining notes are on the crystal's structure and ground state.", "Few compounds of Pa have been made, so a missing competing phase is likelier than usual.", "A partly filled 5f shell has several states in r²SCAN, and a calculation can end in one that is up to 0.1 eV per atom above the lowest, with another gap and another ranking of the magnetic orders.", "r²SCAN puts the filled 5f levels of protactinium too high and the empty ones too low, so the real gap may be much wider than r²SCAN's.", "r²SCAN+rVV10 can choose the wrong magnetic order, or give one to a crystal that really has none."], "caution": "The crystal's structure or ground state is in some doubt; see the notes after the results.", "values": {"band_gap_eV": 1.8, "gap_type": "direct", "valence_top_at": "Γ", "conduction_bottom_at": "Γ", "least_direct_gap_eV": 1.8, "band_gap_with_spin_orbit_eV": null}, "structure": {"cell": {"a": 8.465, "c": 21.909}, "sites": [["K", "9d", 0.5, 0, 0.5], ["La", "9e", 0.5, 0, 0], ["Pa", "3a", 0, 0, 0], ["S", "6c", 0, 0, 0.263], ["S", "18h", 0.1584, 0.8416, 0.0673]], "relaxed_in": "r²SCAN+rVV10", "starting_structure": "a calculated one from the Alexandria database"}, "ground_state": {"method": "r²SCAN+rVV10", "program": "dft", "energy_above_hull_meV_per_atom": 36, "band_gap_eV": 0.56, "band_gap_with_spin_orbit_eV": 0.42, "magnetic_order": "ferromagnetic", "kind_of_order_is_decided_in_this_method": false}, "notes_on_the_results": {"notes": ["Both edges belong to the majority spin.", "HSE06 with spin–orbit coupling isn't set up here for magnets. The change that the coupling makes in r²SCAN+rVV10 would leave a gap of 1.67 eV, but what it does to this partly filled shell there needn't hold in HSE06.", "The remaining notes are on the crystal's structure and ground state.", "The ground state's moments on protactinium are the spins alone, without the orbital moments that spin–orbit coupling brings. The real moments on protactinium, and their order, may be quite different, or they may vanish.", "The magnetic order is undecided, since the lowest states are too close to rank with confidence. The spins lie 8.5 Å or more apart and hardly couple, so they would be paramagnetic at all but the lowest temperatures.", "The gap depends on the order: in r²SCAN+rVV10 and on the same k-points, another state, with opposed spins and no net moment, has a gap that is 0.06 eV wider."]}, "run_times": {"this_property": ["HSE06 single point with band energies, 2 runs (15 atoms, 16 k-points, bands at 2 k-points, spin-polarised): 2.4 to 2.9 min each on 16 vCPUs (Intel Xeon).", "PBEsol+U single point, 6 runs (15 atoms, 9 k-points, spin-polarised): 9 s to 3.2 min each on 4 vCPUs (Intel Xeon), summing to 10 min.", "PBEsol+U search for the lowest filling of the orbitals (15 atoms, 9 k-points, spin-polarised, light settings): 5.6 min on 4 vCPUs (Intel Xeon).", "Together these used 2.5 vCPU-hours."]}}